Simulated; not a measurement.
{"formula": "Na3Sc3PaSe8", "space_group": "R-3m", "property": "magnetic ordering temperature, exchange couplings and magnons", "method": {"name": "r²SCAN+rVV10 fit to collinear orders' energies, with a classical Monte Carlo", "program": "The DFT code and UppASD 6.0.2", "known_error": "Our tests had too few crystals with such spins to give its error."}, "notes": ["These values belong to the calculated collinear order, which may well not be the real one, and another order would have others.", "The couplings are from the energies of collinear orders, with the relaxed crystal held. 6 runs were made, in cells of up to 30 atoms. The k-meshes have 24 to 32 points.", "The Curie–Weiss temperature is much rougher than an ordering temperature, and can have the wrong sign where couplings compete.", "With the same couplings, quantum spins S would have mean-field and Curie–Weiss temperatures (S + 1)/S times as large as these classical ones.", "The remaining notes are on the crystal's structure and ground state.", "Few compounds of Pa have been made, so a missing competing phase is likelier than usual.", "A partly filled 5f shell has several states in r²SCAN, and a calculation can end in one that is up to 0.1 eV per atom above the lowest, with another gap and another ranking of the magnetic orders.", "r²SCAN puts the filled 5f levels of protactinium too high and the empty ones too low, so the real gap may be much wider than r²SCAN's.", "The ground state's band edges weren't searched for again with spin–orbit coupling, so its gap with that may be too wide. The ground state's two gaps alone don't show whether spin–orbit coupling has inverted the bands.", "With spin–orbit coupling a gap in r²SCAN+rVV10 is usually too narrow, unless the bands are inverted, so it needn't be nearer the real one than the gap without.", "r²SCAN+rVV10 can choose the wrong magnetic order, or give one to a crystal that really has none."], "caution": "Some of these results are doubtful; see the notes after them.", "structure": {"cell": {"a": 7.915, "c": 20.498}, "sites": [["Na", "9d", 0.5, 0, 0.5], ["Sc", "9e", 0.5, 0, 0], ["Pa", "3a", 0, 0, 0], ["Se", "6c", 0, 0, 0.2597], ["Se", "18h", 0.1594, 0.8406, 0.591]], "relaxed_in": "r²SCAN+rVV10", "starting_structure": "a calculated one from the Alexandria database"}, "values": {"neel_temperature_K": null}, "ground_state": {"method": "r²SCAN+rVV10", "program": "dft", "energy_above_hull_meV_per_atom": 29, "magnetic_order": "antiferromagnetic", "kind_of_order_is_decided_in_this_method": false}, "notes_on_the_results": {"notes": ["Because of the f moments of Pa, none of the figures below is given as a value.", "They are fitted to E = −Σ J e·e over pairs of unit vectors, so a positive J favours parallel spins. There are 2 couplings, out to 8.2 Å, which take in those of longer bonds. The fit misses the energies by 0.01 meV per spin, where those energies span 0.73 meV per spin. The spins are Pa 1.0 μB, by the orders' net moments. Spin–orbit coupling is left out, and the functional describes the f moments of Pa badly, so what follows may be far from the truth.", "The chief couplings in meV, each with the first atom's number of such neighbours and how their spins lie: Pa–Pa −0.16 (6 at 7.92 Å, 67% opposed), −0.02 (6 at 8.22 Å, 33% opposed).", "All of one atom's couplings add up to: Pa +0.29 meV. In such a sum each counts as positive where it favours this order. In the model, parallel spins lie 0.69 meV per spin above this order, with the structure held.", "Cooled in UppASD, the model ends in a spiral or canted state, 0.10 meV per spin below this order. That gain is 40.4% of the cooled state's energy. In that state the Pa–Pa pairs at 7.92 Å that are parallel in this order have a mean cosine of −0.50, and the Pa–Pa pairs at 7.92 Å that are opposed in this order have a mean cosine of −0.50.", "In a classical Monte Carlo (UppASD) the cooled state orders at 0.59 K, against 1.9 K in mean field. That state isn't the collinear order that was calculated. In one direction its order has next to no stiffness, since its layers or chains are hardly coupled or since couplings cancel, and a lone layer or chain of such spins never quite orders. So the Monte Carlo's figure is only an estimate: the temperature at which the order spreads across the finite sample that was simulated, or across one of its layers. Whether and where the real crystal orders would depend on its anisotropy and on quantum fluctuations, which are left out. The Curie–Weiss temperature is −4.2 K for these classical spins.", "The remaining notes are on the crystal's structure and ground state.", "The ground state's moments on protactinium are the spins alone, without the orbital moments that spin–orbit coupling brings. The real moments on protactinium, and their order, may be quite different, or they may vanish.", "The magnetic order is undecided, since the lowest states are too close to rank with confidence. The spins lie 7.9 Å or more apart and hardly couple, so they would be paramagnetic at all but the lowest temperatures.", "The gap depends on the order: in r²SCAN+rVV10 and on the same k-points, another state, with a net moment of 1.0 μB per formula unit, has a gap that is 0.05 eV narrower."]}, "run_times": {"this_property": ["r²SCAN+rVV10 single point, 6 runs (30 atoms, spin-polarised): from 12 s (32 k-points) to 32 s (24 k-points) on 16 vCPUs, summing to 2.2 min.", "UppASD, classical Heisenberg Monte Carlo temperature scan with the model's ground state (2 spins and 12 couplings per cell, supercells of some thousands of spins): 31 s on 16 vCPUs (AMD EPYC).", "Together these used 44 vCPU-minutes."]}}